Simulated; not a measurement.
{"step": "ScI3* → ScI2* + I*", "face": "ScSi(010)", "about": "Part of a network of reactions for the thermal atomic layer deposition of ScSi on itself. The slab was cut from the crystal at rev-vdW-DF2's lattice (a = 3.975, b = 9.870, c = 3.658 Å), and is 7.6 Å thick, with its lowest 50% of atoms held and Sc and Si outermost. In rev-vdW-DF2 it had the lowest surface energy of 26 endings of 9 low-index faces that aren't polar, each in its smallest cell, at chemical potentials midway between those of the film's equilibria with its two neighbouring solids. In rev-vdW-DF2's tests of this slab with Cl, CO and an adatom, a finer k-mesh than the energies' moved an energy of adsorption by up to 0.01 eV (0.6%), a wider cell (where the site was the same) by 0.007 eV (0.3%), and more held layers by 0.02 eV (1.1%), where the percentages are of those energies' mean size. Its low work function can bring the program's warning of density in the vacuum, but 7.5 Å more vacuum moved the energies of HN(CH₃)₂, CH₃ and Br by at most 0.001 eV (0.1% of their binding).", "method": "Plane-wave PAW DFT in our DFT code. rev-vdW-DF2 made the structures and vibrations, from starts that learned potentials proposed, and r²SCAN+rVV10, optB88-vdW and RPBE are single points on those structures. optB88-vdW is close kin to rev-vdW-DF2, so their agreement shows little, and RPBE has no dispersion, so it binds large fragments too weakly. A star marks what is adsorbed. Each fragment is alone in its cell on a clean face, where a film that grows is crowded and rough. Energies are electronic, with no zero-point energy unless they say so. The slab is Sc32Si32, with its lowest 32 atoms held, in a cell of 1.16 nm² by 25 Å, with a dipole correction. Its k-mesh is 2×2 shifted for structures and 3×3 for energies, which are extrapolated from a Gaussian smearing of 0.2 eV. Each energy had a search for lower electronic states. rev-vdW-DF2's also tested for a magnet, and the other methods have spin only where it found one. Wavenumbers are with the slab held still, so by the reduced mass the stretch of a bond to one of its atoms is too low, by up to about half where that atom is much the lighter. Reactants and products are each at their lowest found, and apart, from runs that aren't among those timed here. For a metal complex that any cycle doses, a whole silane, H2, O2, O3 and N2O, that is only among the forms in which it lands from the gas. Free molecules and solids were relaxed in rev-vdW-DF2 too, in cells and meshes of their own, and each method has one cutoff for them and the slab. Atoms count as bonded within 1.22 times the sum of their covalent radii plus 0.1 Å, and hollows of different stacking aren't told apart.", "search": "The learned potential PET-MAD began 18 scans and 40 guesses with the bonds half made, and refined the lowest, which it also tried at 24 other places. Another learned potential climbed from 32 copies of the lowest tops. DFT tried 4 of the lowest paths, and a lower one may exist. Moves between sites and conformers are taken to be faster than the step. One calculator jumped between all these structures, which is the likely cause of any warning on its trajectory's energy.", "known_errors": ["Against 15 barriers of small molecules on Ru, Rh, Ir and NiAl, derived from measurements (three are those of functionals that match molecular beams, one of them RPBE), the mean absolute error was 0.41 eV (46% of the mean size) in rev-vdW-DF2, 0.50 (55%) in r²SCAN+rVV10, 0.35 (39%) in optB88-vdW and 0.16 (18%) in RPBE. On average rev-vdW-DF2 put the 7 from the gas 0.56 eV (77%) too low, the 5 splittings on the surface 0.29 eV (31%) too low and the 3 recombinations 0.28 eV (22%) too high. In rev-vdW-DF2, 29 differences between them of over 0.2 eV (0.87 on average) were 58% off, and 86% had the right sign. So rev-vdW-DF2 missed our pass mark (0.2 eV and 25%, with differences under 50% off and 85% right in sign). RPBE met it. Trends between faces are barely tested. No measured case had a halogen, a precursor or a large ligand, or was on Mo or a silicide.", "In all 26 whole reactions that were checked against tabulated enthalpies (of metal halides, carbonyls and RuO₄), all four methods put the way from the gaseous precursor to the film too far uphill, by a mean 1.6 to 1.9 eV a molecule (47% to 57% of the mean size). Their spread doesn't show this error, and how it's shared among the steps is unknown.", "A random 162 steps were searched again on PET-MAD alone, about three times as hard and from another seed. In rev-vdW-DF2 its top was over 0.1 eV lower (about 14% of a typical barrier) in 24, and that much higher in 11. Only 10 of the lower ones were converged saddles that lead to the products, and those were at most 0.5 eV lower.", "As a test of the program alone, VASP made r²SCAN+rVV10 single points on the same structures for 1099 steps of smaller fragments without spin. Its barriers differed from our DFT code's by a mean 0.004 eV (0.6% of their mean size), and by at most 0.03."], "outcome": "The top is a saddle that was converged on DFT's forces, with a negative curvature along its mode. DFT relaxations from its two sides gave the structures before and after it. Those could stop at 0.05 eV/Å, so either may be a shelf and no true minimum.", "top_above_the_reactants_eV": {"rev-vdW-DF2": 0.78, "r²SCAN+rVV10": 0.64, "optB88-vdW": 0.72, "RPBE": 0.58, "range": "0.20 eV, 29% of their mean size (0.14 eV without RPBE)"}, "top_above_the_free_molecule_eV": {"rev-vdW-DF2": -3.44, "r²SCAN+rVV10": -3.79, "optB88-vdW": -3.61, "RPBE": -2.31, "range": "1.48 eV, 45% of their mean size (0.35 eV without RPBE)", "signs": "agree"}, "reaction_energy_eV": {"rev-vdW-DF2": 0.47, "r²SCAN+rVV10": 0.3, "optB88-vdW": 0.43, "RPBE": 0.24, "range": "0.23 eV, 64% of their mean size (0.17 eV without RPBE)", "signs": "agree"}, "rates": {"about": "By transition-state theory, at kT/h over the highest in free energy of the top and the two sides, with no tunnelling, diffusion or count of equivalent paths. Where two fragments meet, a constant is per site, and is to be multiplied by both coverages. The adsorbate's atoms vibrate harmonically on a rigid slab, with imaginary modes and those under 50 cm⁻¹ raised to that, which understates the entropy of what is loosely bound.", "°C": [200, 300, 400], "forward": {"rev-vdW-DF2_zero_point_change_to_the_top_eV": -0.01, "rev-vdW-DF2_prefactor_over_the_top_at_300_°C_per_s": "3.2e+12", "log10_rate_constant_per_s": {"rev-vdW-DF2": [4.3, 5.8, 6.8], "r²SCAN+rVV10": [5.8, 6.9, 7.8], "optB88-vdW": [4.9, 6.2, 7.2], "RPBE": [6.4, 7.5, 8.2], "range": [2.1, 1.7, 1.4], "range_without_RPBE": [1.5, 1.1, 1.0]}}, "backward": {"rev-vdW-DF2_zero_point_change_to_the_top_eV": 0.0, "rev-vdW-DF2_prefactor_over_the_top_at_300_°C_per_s": "1.1e+12", "log10_rate_constant_per_s": {"rev-vdW-DF2": [8.8, 9.3, 9.7], "r²SCAN+rVV10": [8.4, 9.0, 9.5], "optB88-vdW": [9.0, 9.5, 9.9], "RPBE": [8.4, 9.0, 9.5], "range": [0.6, 0.5, 0.4], "range_without_RPBE": [0.6, 0.5, 0.4]}}, "from_the_gas": {"about": "Of an ideal gas that is trapped at every collision, and then either leaves or takes this step, on 15 sites a nm².", "collisions_per_site_and_s_at_10_Pa": [3900.0, 3600.0, 3300.0], "log10_chance_per_collision": {"rev-vdW-DF2": [0.0, 0.0, 0.0], "r²SCAN+rVV10": [0.0, 0.0, 0.0], "optB88-vdW": [0.0, 0.0, 0.0], "RPBE": [0.0, 0.0, 0.0], "range": [0.0, 0.0, 0.0], "range_without_RPBE": [0.0, 0.0, 0.0]}}}, "in_rev-vdW-DF2": {"apart": {"ScI3*": "Sc to 4 Sc and 1 Si; I to 1 Sc (×2); I to 2 Sc", "ScI2*": "Sc to 4 Sc and 1 Si; I to 1 Sc (×2)", "I*": "I to 2 Sc"}, "along_the_path": {"before": {"eV_against_the_top_on_the_structures_mesh": -0.76, "parting_Sc1–I4_Å": 2.81, "bonded": "Sc to 4 Sc and 1 Si; I to 2 Sc; I to 1 Sc (×2)"}, "top": {"eV_against_the_top_on_the_structures_mesh": 0.0, "parting_Sc1–I4_Å": 5.83, "bonded": "Sc to 4 Sc and 1 Si; I to 1 Sc (×3)"}, "after": {"eV_against_the_top_on_the_structures_mesh": -0.23, "parting_Sc1–I4_Å": 6.03, "bonded": "Sc to 4 Sc and 1 Si; I to 1 Sc (×2); I to 2 Sc"}}, "at_the_top": {"bonds_to_the_slab_Å": {"Sc1–Si(s)": [2.62], "Sc1–Sc(s)": [3.39, 3.4, 3.4, 3.44], "I2–Sc(s)": [2.92], "I3–Sc(s)": [2.94], "I4–Sc(s)": [2.74]}, "own_bonds_Å": {"Sc1–I2": 2.82, "Sc1–I3": 2.82}, "bader_charge_e": -0.95, "bader_charges_e": {"Sc1": 1.1, "I2": -0.68, "I3": -0.7, "I4": -0.66}, "work_function_eV": {"clean": 2.93, "with_it": 4.19}, "d_band_centre_of_the_bonded_atoms_when_clean_eV": 1.38, "moment_of_the_cell_μB": 1.76, "largest_move_of_a_slab_atom_Å": 0.16, "wavenumbers_cm-1": "11i 19 22 23 36 47 71 82 104 116 215 247", "structure_Å": "Sc1 0.00 0.00 2.18; I2 2.68 0.16 3.03; I3 -2.69 -0.10 3.05; I4 2.25 5.33 2.90; Si(s) 0.00 0.03 -0.44; Sc(s) -0.21 2.71 0.08; Sc(s) 2.70 0.03 0.11; Sc(s) -2.70 0.02 0.11; Sc(s) 0.22 -2.64 0.07; Sc(s) 2.25 5.41 0.16"}}, "run_times": ["a search for a fragment's poses with the learned potential PET-MAD (68 atoms): 453 s on 16 vCPUs (AMD EPYC).", "a search for a step's saddles with the learned potential PET-MAD (68 atoms): 614 s on 16 vCPUs (Intel Xeon).", "rev-vdW-DF2 search for a saddle and its ends in our DFT code, with the learned potential PET-MAD choosing the steps, 2 runs (68 atoms): 743 to 4,841 s each on 16 vCPUs (AMD EPYC, Intel Xeon).", "rev-vdW-DF2 relaxation of a slab in our DFT code (64 atoms): 66 s on 16 vCPUs (Intel Xeon).", "rev-vdW-DF2 single point on a slab in our DFT code, with a search for lower electronic states, 3 runs (64 to 68 atoms): 26 to 438 s each on 16 vCPUs (AMD EPYC, Intel Xeon).", "r²SCAN+rVV10 single point on a slab in our DFT code, with a search for lower electronic states, 2 runs (64 to 68 atoms): 99 to 310 s each on 16 vCPUs (AMD EPYC).", "optB88-vdW single point on a slab in our DFT code, with a search for lower electronic states, 2 runs (64 to 68 atoms): 34 to 661 s each on 16 vCPUs (AMD EPYC, Intel Xeon).", "RPBE single point on a slab in our DFT code, with a search for lower electronic states, 2 runs (64 to 68 atoms): 48 to 180 s each on 16 vCPUs (AMD EPYC, Intel Xeon).", "searches for saddles and their ends with a learned potential, and not DFT (68 atoms): 13 s on one shared H100.", "rev-vdW-DF2 force constants of an adsorbate by finite differences in our DFT code (68 atoms): 327 s on 16 vCPUs (AMD EPYC)."]}